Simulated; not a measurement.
{"film": "amorphous Ga–Zn oxide (Ga:Zn = 1:1)", "defect": "one added H", "method": "Plane-wave PAW DFT in VASP 6.6.1, with the potentials In_d, Ga_d_GW, Zn, O and H, at 450 eV, in a periodic amorphous cell of about 72 metal atoms, made self-consistent at the one k-point (¼, ¼, ¼). Each run begins with a rough one in PBEsol, which in a charged cell gives a BRMIX warning, as it starts from neutral atoms. Every run is a single point at a structure that r²SCAN relaxed in our DFT code, in a cell that a learned potential had quenched. A defect's structure is a minimum from a search about one site. It needn't be the lowest there, nor its charge the stable one. The cell has one defect for about 100 O, and a uniform background cancels any charge. Its O are matched to the perfect film's by the least movement, which also names any vacant site, and a distance from the defect is from the nearest of that site and its H. r²SCAN and LAK are meta-GGAs, and HSE06 is a screened hybrid. A shift is a core electron's binding energy, as XPS sees it, less its element's mean in the perfect cell. An initial-state shift has no hole, and is that of the depth of r²SCAN's 1s level, for the metals too. A shift with the hole comes from the cost in total energy of taking an electron from one atom's O 1s, In 3d, Ga 2p or Zn 2p shell and out of the cell, while the valence electrons relax, without spin, and the atoms and the other core electrons are held. That cost less the 1s level's depth is set against its mean over eight O, or two atoms of that metal, drawn at random from the perfect cell, and the difference is added to the initial-state shift. A defect's cell is aligned with the perfect one on the levels of the half of the atoms that lie furthest from the defect. The atoms described are any hydroxyl's O, the nearest metal to any H on metal and, where electrons are trapped, the nearby metal or pair of metals whose spheres gain most s electrons in r²SCAN. Beside an H, those must also match the metals that hold the electrons in our DFT code. If that leaves no O or no metal, the most changed one is added, which is that within 4 Å whose 1s level the defect moves most, up or down. In, Ga and Zn count as bonded to O within 2.65, 2.35 and 2.5 Å, and to H within 2.45, 2.2 and 2.25, and H to O within 1.3.", "film's_making": "The film is modelled by 8 cubic, periodic and stoichiometric cells of 162 atoms, with no surface and no hydrogen of their own. A learned potential cooled each from a melt, at 10 K/ps from 1,900 to 700 K, at no pressure. r²SCAN relaxed the cells to zero pressure, though a cube keeps a shear stress of about 1 GPa, and aged them: it put a vacancy (neutral, and +2) or a proton at each O, or a hydride beside each metal atom, relaxed, undid that and relaxed again, and kept any form that was over 0.04 eV lower with no O–O or metal–metal bond. A wider search can still find lower ones. A sputtered or ALD film isn't made so, and its structure may differ.", "known_errors": "An initial-state shift can have the wrong sign beside a defect: in our first 450 or so defects, r²SCAN's hole added 0.4 to 1.0 eV at a hydroxyl, and took 0.3 to 1.0 eV from a metal with trapped electrons, 0.2 ± 0.1 from a hydride's metal and 0.1 ± 0.2 from an O beside a vacancy. Beside a charged defect that was alone, with no free carriers, the shifts would be roughly 0.2 eV higher for each positive charge and lower for each negative one, which can be 100% of them, and that isn't added. The few drawn atoms leave the zero of the shifts with a hole unsure by about 0.04 eV, or 8% of a shift of 0.5 eV. In five defects' cells, a cutoff of 600 eV or four k-points moved r²SCAN's shifts by at most 0.01 eV, or 2% of their mean size. Between gases, such shifts were within about 5% of those of PySCF with all electrons, though each metal had only two or three gases. No larger cell was tried, and no second code has repeated a film.", "lab_check": "Against hydroxyls' measured O 1s shifts in eight crystalline hydroxides and oxyhydroxides, r²SCAN's were 14% (0.16 eV) off on average, mostly too small, which passes our bar of 25%. LAK's and HSE06's were 12% off. In amorphous InGaZnO₄, ZnGa₂O₄ and ZnAl₂O₄, seven separations of O 1s from a metal's line, less the same in that metal's own oxide, were 92% (0.23 eV) off in r²SCAN, which misses that bar, though the sources themselves scatter by 0.1 to 0.3 eV. The shifts of metal–metal bonds in GaSe and InSe had the right sign and were 33% too small, but are too few for a test. No shift at a vacancy or a hydride was checked.", "series": "XPS shifts: added H atoms in amorphous Ga–Zn oxide (Ga:Zn = 1:1)", "cell": {"name": "cell 6, site 135, from a later search", "atoms_with_no_defect": "Ga36 Zn36 O90", "side_Å": 12.66, "film's_density_g/cm³": 5.17}, "charge": "−1", "hydrogen_is": "H on metal", "atoms_within_4_Å_of_the_defect_or_described_below,_by_their_numbers_in_this_cell,_xyz_in_Å": "H 162: 0.00 0.00 0.00; Zn 43: 0.50 1.47 -0.36; Ga 22: -0.20 -2.00 -0.72; Ga 21: -1.30 -0.61 1.89; O 83: -0.14 -0.95 -2.22; O 88: 0.43 -0.24 2.44; O 148: -1.63 -1.83 0.48; O 92: -0.68 2.70 0.59; O 125: 1.06 -2.61 0.53; Zn 70: -1.33 0.71 -2.62; O 127: 0.15 1.96 -2.31; Zn 65: -2.44 1.89 0.20; O 126: -2.52 0.73 1.70; O 113: 2.30 2.18 -0.07; O 116: 3.15 -0.46 0.13; Zn 36: 1.48 -1.90 2.26; O 121: -2.73 1.55 -1.67; Zn 46: 1.71 1.23 -3.07; Ga 31: -0.32 3.15 2.30; Zn 38: 3.37 -1.47 -1.56; Ga 24: 3.72 1.24 -0.79", "about_this_form": ["This form came from a search for H on metal, which usually isn't the lowest at this charge: in r²SCAN a hydroxyl beside a metal–metal bond is often lower."], "atoms": [{"line": "O 1s of atom 127", "is": "the most changed O within 4 Å", "neighbours_(and_how_many_O_each_metal_has)": "Zn at 1.88 Å (4 O), Zn at 1.96 Å (4 O), Zn at 1.97 Å (4 O), Zn at 2.04 Å (3 O)", "from_the_defect_Å": 3.03, "in_the_perfect_film": "Zn at 1.90 Å (3 O), Zn at 1.93 Å (4 O), Zn at 1.96 Å (4 O), Zn at 1.99 Å (4 O)", "moved_from_there_Å": 0.37, "initial-state_shift_in_r²SCAN_eV": -0.24, "of_which_the_change_from_the_perfect_film_eV": -0.68, "shift_with_the_hole_eV": {"r²SCAN": -0.42, "LAK": -0.48, "HSE06": -0.48}}, {"line": "Zn 2p of atom 43", "is": "the nearest metal to an H on metal", "neighbours": "O at 1.95, 1.95 and 2.04 Å; H at 1.59 Å; nearest metal Zn at 2.98 Å", "from_the_defect_Å": 1.59, "in_the_perfect_film": "O at 1.90, 1.95, 1.96 and 1.99 Å; nearest metal Zn at 2.95 Å", "moved_from_there_Å": 1.34, "initial-state_shift_in_r²SCAN_eV": 0.01, "of_which_the_change_from_the_perfect_film_eV": 0.23, "shift_with_the_hole_eV": {"r²SCAN": -0.4, "LAK": -0.46, "HSE06": -0.47}}], "other_atoms_within_4_Å": {"columns": "the atom (and its neighbours), its distance from the defect in Å, its initial-state shift in r²SCAN, and the change in that from the perfect film, in eV", "rows": ["Ga 22 (4 O and 1 H, was 4 O) 2.14 0.07 -0.16", "Ga 21 (4 O) 2.37 0.02 -0.05", "O 83 (Ga2Zn) 2.42 -0.23 -0.40", "O 88 (Ga2Zn) 2.49 0.00 -0.11", "O 148 (Ga3) 2.50 0.28 -0.22", "O 92 (GaZn3, was GaZn2) 2.84 -0.35 0.18", "O 125 (Ga2Zn) 2.87 -0.02 -0.23", "Zn 70 (4 O) 3.02 -0.13 -0.19", "Zn 65 (4 O) 3.10 -0.09 0.00", "O 126 (GaZn2) 3.13 -0.39 -0.01", "O 113 (Ga2Zn) 3.17 -0.07 -0.04", "O 116 (Ga2Zn) 3.19 -0.55 -0.03", "Zn 36 (4 O) 3.31 0.09 -0.03", "O 121 (GaZn2) 3.56 -0.53 -0.19", "Zn 46 (4 O) 3.73 0.27 -0.04", "Ga 31 (4 O) 3.91 -0.16 -0.01", "Zn 38 (4 O) 3.99 0.01 0.03", "Ga 24 (5 O) 4.00 -0.29 0.00"]}, "initial-state_shifts_in_r²SCAN_of_the_cell's_90_O": {"mean_change_from_the_perfect_film_of_the_10_within_4_Å_eV": -0.17, "greatest_eV": {"here": 0.76, "at_the_same_sites_in_the_perfect_film": 1.06}, "number_over_+0.8_eV": {"here": 0, "at_the_same_sites_in_the_perfect_film": 1}}, "rough_addition_to_the_shifts_beside_the_defect_if_it_were_alone,_with_no_background_or_free_carriers,_as_a_point_charge_in_the_film's_calculated_static_permittivity_eV": -0.24, "mean_seconds_for_one_hole_on_16_vCPUs,_with_the_last_two_starting_from_r²SCAN's_orbitals": {"the start in PBEsol": 184, "r²SCAN": 243, "LAK": 278, "HSE06": 2663}, "run_times": ["r²SCAN ground state, with core levels and field gradients, in VASP, 2 runs (162 to 163 atoms): 488 to 529 s each on 16 vCPUs (AMD EPYC, Intel Xeon).", "single points with a core hole in r²SCAN, then LAK, then HSE06, in VASP, 2 runs (163 atoms): 3,340 to 3,399 s each on 16 vCPUs (AMD EPYC).", "LAK ground state, with core levels and field gradients, in VASP (163 atoms): 671 s on 16 vCPUs (AMD EPYC).", "HSE06 ground state, with core levels and field gradients, in VASP (163 atoms): 3,126 s on 16 vCPUs (AMD EPYC)."]}